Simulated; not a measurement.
{"formula": "ScTiCu4", "space_group": "P4/mmm", "property": "electric field gradients and quadrupole couplings", "method": {"name": "r²SCAN", "program": "dft", "known_error": "In our tests on 74 crystals, none a known magnet or with a U, 83 quadrupole couplings lay typically 10% from the measured ones, but small ones can be far off, and in four salts with nearly degenerate d orbitals Fe's Mössbauer splittings were mostly 1.6 to 3 times too large."}, "notes": ["The gradients are for atoms at rest. Vzz is the tensor's principal value of largest size. A coupling is the size of eQVzz/h, for the isotope's tabulated quadrupole moment Q (Stone, IAEA, INDC(NDS)-0833, 2021). A site's number counts its element's sites in the structure's order.", "The gradients are those of the magnetic state, whose order, uneven filling of the orbitals or slight distortion can give a site a gradient or an asymmetry that the structure's symmetry forbids. Where it makes a site's atoms differ, the largest is given. An NQR line leaves out the hyperfine field of that order, which would split it.", "The remaining notes are on the crystal's structure and ground state.", "r²SCAN can give a metal moments that are too large, or that the real one lacks, and can choose the wrong order."], "caution": "Some of these results are doubtful; see the notes after them.", "structure": {"cell": {"a": 3.196, "c": 8.204}, "sites": [["Sc", "1a", 0, 0, 0], ["Ti", "1d", 0.5, 0.5, 0.5], ["Cu", "2g", 0, 0, 0.3347], ["Cu", "2h", 0.5, 0.5, 0.184]], "relaxed_in": "r²SCAN", "starting_structure": "a calculated one from the Alexandria database"}, "values": {"sites": {"Sc": {"Vzz_1e21_V_per_m2": 0.62, "asymmetry": 0.0, "isotope": "45Sc", "quadrupole_coupling_size_MHz": 3.3, "highest_NQR_line_MHz": 0.708}, "Ti": {"Vzz_1e21_V_per_m2": 1.71, "asymmetry": 0.0, "isotope": "49Ti", "quadrupole_coupling_size_MHz": 10.2, "highest_NQR_line_MHz": 2.19}, "Cu1": {"Vzz_1e21_V_per_m2": 0.57, "asymmetry": 0.0, "Vzz_axis": "along c (along its bonds to Cu and Sc)", "isotope": "63Cu", "quadrupole_coupling_size_MHz": 3.02, "highest_NQR_line_MHz": 1.51}, "Cu2": {"Vzz_1e21_V_per_m2": -0.19, "asymmetry": 0.0, "Vzz_axis": "along c (towards a neighbouring Ti)", "isotope": "63Cu", "quadrupole_coupling_size_MHz": 0.999, "highest_NQR_line_MHz": 0.5}}}, "ground_state": {"method": "r²SCAN", "program": "dft", "energy_above_hull_meV_per_atom": 15, "magnetic_order": "antiferromagnetic", "kind_of_order_is_decided_in_this_method": false}, "notes_on_the_results": {"notes": ["At Cu1, a coarser mesh of k-points changes the gradient by 17%.", "At Cu2, a coarser mesh of k-points changes the gradient by 6%.", "By Löwdin's projections, Cu1's d orbitals hold 9.69 electrons, and dxy + dx²−y² − (dxz + dyz)/2 − dz² is +0.02, with z along the axis of Vzz; Cu2's d orbitals hold 9.70 electrons, and dxy + dx²−y² − (dxz + dyz)/2 − dz² is +0.04, with z along the axis of Vzz. These counts move charge from anions to cations, so they compare only between sites with like neighbours, and to about 0.03 electron. A positive imbalance makes Vzz more positive, but uneven p orbitals, which aren't counted, often outweigh it.", "At Sc and Ti, a coarser mesh of k-points may change the gradient by up to a quarter, or by 0.04 × 10²¹ V/m² where it is small.", "The remaining notes are on the crystal's structure and ground state.", "The magnetic order is undecided, since the lowest states are too close to rank with confidence."]}, "run_times": {"this_property": ["r²SCAN single point with electric field gradients, 2 runs (12 atoms, spin-polarised): 19 s (484 k-points) and 42 s (1,176 k-points) on 16 vCPUs (AMD EPYC).", "r²SCAN single point (12 atoms, 484 k-points, spin-polarised): 21 s on 16 vCPUs (AMD EPYC).", "Together these used 22 vCPU-minutes."]}}